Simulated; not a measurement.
{"formula": "MgGaF5", "space_group": "C222_1", "property": "point defect", "of": {"defect": "Mg vacancy"}, "method": {"name": "HSE06 supercell at one k-point, with the atoms held where r²SCAN left them after a search in PBEsol, and corrected for its size", "program": "VASP 6.6.1, with our DFT code for the band gap and the permittivities, and pydefect 0.10.1 for the correction"}, "notes": ["Charges from +4 to −2 were calculated, in a supercell of 84 atoms whose images lie 10.0 Å apart. There, at one mean-value k-point, away from Γ, VASP relaxed 53 defect structures with PBEsol, and then, with r²SCAN, the best at each charge that the defect held. A relaxation stops, often at its first step in the second functional, once it is predicted to gain under 4 meV more in the first or 8 meV in the second, and that gain is counted. One that runs out of steps may have up to 50 meV left. The size correction (after Kumagai and Oba) uses a static permittivity of 5.5 to 6.5 by axis.", "VASP then ran HSE06 on six of the defect's structures and on the perfect cell, with the atoms held. Those are the states that were stable in r²SCAN or might become so, and the hybrid hasn't tested any other charge. The valence-band top is the perfect cell's highest level, moved by r²SCAN's step from its k-point to the true top, and the gap of 8.3 eV is HSE06's by our DFT code.", "The remaining notes are on the crystal's structure and ground state.", "The gap of a halide in r²SCAN is typically 25 to 35% too narrow, by our tests."], "caution": "Some of these results are doubtful; see the notes after them.", "structure": {"cell": {"a": 4.744, "b": 14.141, "c": 4.575}, "sites": [["Mg", "4b", 0, 0.1887, 0.25], ["Ga", "4b", 0, 0.4083, 0.25], ["F", "4a", 0.6626, 0, 0], ["F", "8c", 0.1716, 0.3026, 0.0338], ["F", "8c", 0.1953, 0.1018, 0.9973]], "relaxed_in": "r²SCAN", "starting_structure": "a calculated one, made by putting other elements into a structure from the Materials Project or the Crystallography Open Database and relaxing it with the learned potential PET-OMat"}, "values": {"stable_charges": null, "transition_levels": null}, "ground_state": {"method": "r²SCAN", "program": "our DFT code", "energy_above_hull_meV_per_atom": 17, "magnetic_order": "none"}, "notes_on_the_results": {"notes": ["Its levels in HSE06 aren't settled, since not every run finished soundly.", "Counting from the valence-band top, the study from r²SCAN's energies, in the same gap, has (+1/0) at 1.16 eV; (0/−1) at 2.26 eV; (−1/−2) at 2.87 eV.", "These further numbers aren't settled. By HSE06's own states, at +3, 0 and −2, (+3/0) lies 0.17 eV above the valence-band top, and (0/−2) lies 2.47 eV above the valence-band top."], "on_the_method": {"known_error": "This sort of defect wasn't checked systematically, but donors' levels deeper than 0.1 eV were 0.3 eV from measured ones on average, and anion vacancies' 0.5 eV."}}, "run_times": {"this_property": ["Our DFT code, r²SCAN single point (14 atoms, 75 k-points): 11 s on 4 vCPUs (Intel Xeon).", "Our DFT code, HSE06 single point (14 atoms, 36 k-points): 16 s on 16 vCPUs (AMD EPYC).", "Our DFT code, r²SCAN single point with band energies (14 atoms, 144 k-points, bands at 4 k-points): 12 s on 4 vCPUs (AMD EPYC).", "Our DFT code, r²SCAN DFPT Γ-point phonons, permittivity and Born charges with their ground state (14 atoms, 75 k-points, further k-points of its own for the field's response): 27 s on 16 vCPUs (AMD EPYC).", "pydefect, finite-size charge corrections, 47 runs: 2 to 3 s each on 4 vCPUs, summing to 1.9 min.", "Its runs, timed or not, include those on the perfect crystal, and the semilocal search for the defect's structures."]}}